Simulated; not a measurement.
{"formula": "C8H8N2Br2", "space_group": "C2/m", "property": "relaxed structure and formation energy", "method": {"name": "r²SCAN+rVV10", "program": "dft", "known_error": "On molecular and organic crystals with hydrogen in our tests, none with a Hubbard U, it put 14 formation energies 0.1 eV per atom below their measured enthalpies, and made volumes 5% too small, on average. Its competing phases and elements may have used any of our builds. Put on one zero, their energies agreed within 0.13 meV per atom in nine of ten, but about one magnetic run in fifty ended in another state."}, "notes": ["The hull is built from a list of measured and predicted phases of these elements, in the same method. Most of those were relaxed by a learned potential and then loosely by DFT, which in a few left the potential's cell as it was.", "The formation energy leaves out zero-point energy, which matters with so much hydrogen.", "The cohesive energy is relative to free atoms, and not to free molecules.", "An organic compound can lie far above the hull and still keep, since its bonds change only over high barriers.", "A label such as C1 counts that element's sites, in the structure's order.", "The formation energy is relative to graphite, H₂ molecules, N₂ molecules and solid Br₂.", "Our list of phases has no other structure of this formula, so none was compared.", "In a crystal of molecules, the gap in r²SCAN+rVV10 was typically 35 to 45% narrower than by G₀W₀ in our tests."], "values": {"formation_energy_eV_per_atom": 0.018, "energy_above_hull_meV_per_atom": 378, "cohesive_energy_eV_per_atom": 4.63, "band_gap_eV": 4.11, "gap_is_direct": false, "least_direct_gap_eV": 4.15, "density_g_per_cm3": 2.08, "volume_Å3_per_atom": 11.63, "magnetic_order": "none", "dimensions_of_bonding": 0, "is_polar": false, "nearest_neighbours_Å": {"C–H": 1.09, "C–N": 1.16, "C–C": 1.46, "C–Br": 1.99}, "neighbours": {"C1": "3 C (1 at 1.46 and 2 at 1.53 Å) and 1 Br at 1.99 Å", "C2": "1 N at 1.16 Å and 1 C at 1.46 Å (N–C–C 178°)", "C3": "2 H at 1.09 Å (108° apart) and 2 C at 1.53 Å (C–C–C 111°)", "H1 and H2": "1 C at 1.09 Å", "N": "1 C at 1.16 Å", "Br": "1 C at 1.99 Å"}, "lowest_mixture_of_other_formulas": [{"formula": "NH4Br", "space_group": "P-43m", "share_of_atoms": 0.6, "formation_energy_eV_per_atom": -0.6, "structure_is_from": "the Materials Project"}, {"formula": "C", "share_of_atoms": 0.4}], "energy_above_that_mixture_meV_per_atom": 378}, "measured": ["Measured at 295 K: a = 11.920 Å, b = 6.885 Å, c = 6.457 Å and β = 112.14° (Echeverria et al., Acta Crystallographica C, 1995; COD 2003427). The relaxed volume is 5.2% smaller. In the measured cell, the relaxed fractional coordinates put every atom but H within 0.06 Å of its measured place, and every H within 0.17 Å. A measured place of H is often rough, above all where it was found with X-rays, which hardly see H and put it too near the atom that it is bonded to.", "Measured: volume 12.27 Å³/atom (295 K, diffraction)."], "structure": {"cell": {"a": 11.804, "b": 6.684, "c": 6.339, "beta": 111.48}, "sites": [["C", "4i", 0.1083, 0, 0.21], ["C", "4i", 0.2133, 0, 0.1416], ["C", "8j", 0.0314, 0.189, 0.1291], ["H", "8j", 0.0358, 0.1929, 0.7898], ["H", "8j", 0.0883, 0.3219, 0.1817], ["N", "4i", 0.294, 0, 0.0798], ["Br", "4i", 0.1774, 0, 0.5477]], "relaxed_in": "r²SCAN+rVV10", "before_relaxation": {"source": "a measured one from the Crystallography Open Database", "space_group": "C2/m", "cell": {"a": 11.92, "b": 6.885, "c": 6.457, "beta": 112.14}, "sites": [["C", "4i", 0.1062, 0, 0.21], ["C", "4i", 0.2125, 0, 0.14], ["C", "8j", 0.0307, 0.1835, 0.126], ["H", "8j", 0.0223, 0.1934, 0.769], ["H", "8j", 0.0865, 0.3136, 0.163], ["N", "4i", 0.2908, 0, 0.081], ["Br", "4i", 0.1761, 0, 0.5381]]}}, "notes_on_the_results": {"notes": ["DFT reaches this structure both by itself and after a learned potential has taken the relaxation's first steps. No distortion of lower symmetry was looked for, except any that an order of spins or orbitals brings, so the crystal may be unstable against one.", "Its volume ends 5% smaller than in the measured structure from which it began. The calculation leaves out thermal and zero-point expansion.", "The strongest bonds, judged by their lengths, form separate C₈H₈N₂Br₂ groups, and the shortest contact between those is H–H at 2.38 Å. Between atoms other than H it is N–Br at 3.14 Å.", "No moments survive from a start with parallel spins.", "The band gap is indirect, from a point near k = (0.75, 0, −0.57) to a point near k = (0.4, 0.02, 0.07). The least direct gap lies at a point near k = (0.48, 0, 0.06). Here k is in the reciprocal axes of the conventional cell."]}, "run_times": {"relaxation_and_ground_state": ["The learned potential PET-MAD, first guess at the structure, which DFT may not use (20 atoms): 22 s on 4 vCPUs (AMD EPYC).", "r²SCAN+rVV10 single point, 2 runs (20 atoms, spin-polarised): 5 s (36 k-points) and 6 s (48 k-points) on 16 vCPUs (AMD EPYC).", "r²SCAN+rVV10 relaxation, 5 runs (20 atoms): from 6 s (48 k-points, 2 steps) to 14 s (36 k-points, 11 steps) on 16 vCPUs (AMD EPYC), summing to 51 s.", "r²SCAN+rVV10 single point with band energies, 3 runs (20 atoms, 48 k-points): from 3 s (bands at 45 k-points) to 7 s (bands at 85 k-points) on 16 vCPUs (AMD EPYC), summing to 16 s.", "Together these used 22 vCPU-minutes."]}}